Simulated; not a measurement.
{"formula": "Rb3MnIn3Br8", "space_group": "R-3m", "property": "magnetic ordering temperature, exchange couplings and magnons", "method": {"name": "r²SCAN+U+rVV10 (U = 1.7 eV on Mn) fit to collinear orders' energies, with a classical Monte Carlo", "program": "The DFT code and UppASD 6.0.2", "known_error": "On oxides and fluorides with a U it was mostly too low, and came within a quarter of the measured ordering temperature for 7 of 9 in our first test but only 1 of 11 in a second, where it gave 0.1 to 2 times the measured one, and it was far too high for a ferromagnetic iodide."}, "notes": ["These values belong to the calculated collinear order, which may well not be the real one, and another order would have others.", "The couplings are from the energies of collinear orders, with the relaxed crystal held. 6 runs were made, in cells of up to 30 atoms. The k-meshes have 8 to 16 points.", "The model leaves out anisotropy, which can hold a collinear order against a small gain.", "The Curie–Weiss temperature is much rougher than an ordering temperature, and can have the wrong sign where couplings compete.", "A coupling's neighbours are the number of such pairs that an atom of its first site has, on average.", "With the same couplings, quantum spins S would have mean-field and Curie–Weiss temperatures (S + 1)/S times as large as these classical ones.", "With a U the couplings and magnons may still be too strong. Classical spins order too low, which can hide that in the temperature.", "The remaining notes are on the crystal's structure and ground state.", "In our tests on five chlorides and bromides, the gap in r²SCAN with a U was up to 1.5 eV too narrow.", "r²SCAN+U+rVV10 can choose the wrong magnetic order, or give one to a crystal that really has none."], "caution": "Some of these results are doubtful; see the notes after them.", "structure": {"cell": {"a": 9.289, "c": 23.287}, "sites": [["Rb", "9d", 0.5, 0, 0.5], ["Mn", "3a", 0, 0, 0], ["In", "9e", 0.5, 0, 0], ["Br", "6c", 0, 0, 0.2529], ["Br", "18h", 0.1398, 0.8602, 0.0671]], "relaxed_in": "r²SCAN+U+rVV10 (U = 1.7 eV on Mn)", "starting_structure": "a calculated one from the Alexandria database"}, "values": {"curie_temperature_K": null, "mean_field_temperature_K": null, "curie_weiss_temperature_K": -1.5, "model_keeps_the_order": false, "magnon_bandwidth_meV": null, "mean_spins_with_what_they_induce_μB": {"Mn": 5.0}, "chief_couplings": [{"pair": "Mn–Mn", "distance_Å": 9.29, "neighbours": 6, "J_meV": -0.05}, {"pair": "Mn–Mn", "distance_Å": 9.43, "neighbours": 6, "J_meV": -0.01}]}, "ground_state": {"method": "r²SCAN+U+rVV10", "program": "dft", "energy_above_hull_meV_per_atom": 76, "magnetic_order": "ferromagnetic", "kind_of_order_is_decided_in_this_method": false}, "notes_on_the_results": {"notes": ["They are fitted to E = −Σ J e·e over pairs of unit vectors, so a positive J favours parallel spins. There are 2 couplings, out to 9.4 Å, which take in those of longer bonds. The fit misses the energies by 0.00 meV per spin, where those energies span 0.26 meV per spin. One of the orders lies 0.25 meV per spin below the calculated order.", "All of one atom's couplings add up to: Mn −0.38 meV.", "Cooled in UppASD, the model ends in a spiral or canted state, 0.27 meV per spin below this order. In that state the Mn–Mn pairs at 9.29 Å that are parallel in this order have a mean cosine of −0.49, and the Mn–Mn pairs at 9.43 Å that are parallel in this order have a mean cosine of −0.08.", "In a classical Monte Carlo (UppASD) the cooled state orders at 0.21 K, against 0.63 K in mean field. Since that state isn't the collinear order that was calculated, neither of its temperatures is given as a value. Many other orders have almost the same energy, and the order in which the simulated sample began may only be frozen in, so the Monte Carlo's figure is an upper bound.", "The remaining notes are on the crystal's structure and ground state.", "The magnetic order is undecided, since the lowest states are too close to rank with confidence. The spins lie 9.3 Å or more apart and hardly couple, so they would be paramagnetic at all but the lowest temperatures."]}, "run_times": {"this_property": ["r²SCAN+U+rVV10 single point, 6 runs (30 atoms, spin-polarised): from 11 s (16 k-points) to 24 s (8 k-points) on 16 vCPUs (Intel Xeon), summing to 84 s.", "UppASD, classical Heisenberg Monte Carlo temperature scan with the model's ground state (1 spin and 6 couplings per cell, supercells of some thousands of spins): 27 s on 16 vCPUs (AMD EPYC).", "Together these used 30 vCPU-minutes."]}}